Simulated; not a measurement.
{"material": "amorphous Ti₀.₇Al₀.₃O₁.₈₅ on Si", "family": "amorphous insulators on silicon, germanium and other cubic channels", "design": {"channel": "Si", "host": "Ti", "guest": "Al", "share": 0.3, "nitrogen": 0}, "what": "one cell of amorphous Ti₀.₇Al₀.₃O₁.₈₅", "formula": "Al12Ti28O74", "method": "Quenched from the melt with the learned potential PET-MAD, which also gave the vibrations, and relaxed with its cell in r²SCAN (our DFT code). The gap with vibrations is from one snapshot, so its difference from the gap at rest is noisy. A gap is at Γ. It passes over one filled level for every 20 anions, and up to as many empty ones that are spread over fewer than ten atoms. The number of empty levels that are passed over is 2 in r²SCAN, 2 in HSE06, and in dielectric-dependent PBE0 2 at rest and 0 in the snapshot. So those four gaps may not all end on the same level. With no empty level passed over in each, and the same filled ones, the gaps would be 3.21, 4.48, 5.43 and 5.09 eV. Our DFT code is version 0.2.0, and VASP is version 6.6.1, in our patched build r10. PET-MAD gives forces in two ways, as the gradient of its energy and by a quicker direct prediction, which needn't agree with it. This cell was quenched with the gradient, and the glasses in the method's own check against measurements with the direct forces. The optical permittivity is from r²SCAN in VASP.", "check_against_measurements": {"summary": "This method failed its check, against internal photoemission from one group on 12 channels and photoemission from seven groups on silicon. Between channels, a change in the insulator's conduction edge over the channel's valence edge was 0.68 eV off (root mean square), where 0.5 was allowed and predicting no change gives 0.70. A change of insulator was 0.69 eV off for electrons, against 0.64, and 0.87 for holes, against 0.92. Without silica, both were about twice as far off as predicting no change. Against internal photoemission, the conduction edges of insulators other than silica lay 0.5 eV too low on silicon, on average, and 0.5 eV too high on germanium. Barriers for holes were 0.7 eV too high on average, and Al₂O₃'s and HfO₂'s on silicon 0.9 to 2.3 eV too high. Nine of the alloy channels weren't compared, SiGe among them. The channel's gap, which the barrier for electrons subtracts, is unchecked, as are the density, the permittivity and the bonds.", "properties": {}}, "caveats": ["By our own rule, a cell is partly crystallised if its cations' strongest Bragg peak is over half a perfect crystal's. Glassy ones have 0.15 to 0.4 of it, and some lie between.", "The hybrid's gaps of these glasses can miss those of real films by about 2 eV either way. Silica's is 9.9 eV against a measured 8.9 (Afanas'ev and Stesmans, 2000)."], "quench_ps": 13.8, "partly_crystallised": false, "density_g_cm3": 2.964, "optical_permittivity_zz": 3.735, "gap_ev": {"r2scan": 3.447, "hse06": 4.682, "dielectric_dependent_pbe0": 5.628, "dielectric_dependent_pbe0_with_vibrations": 5.085}, "cations": {"Al": {"anions_around": 4.25, "median_bond_angstrom": 1.785}, "Ti": {"anions_around": 4.893, "median_bond_angstrom": 1.874}}, "largest_force_left_ev_angstrom": 0.055, "structure_from_learned_potential": {"lattice_angstrom": [[11.719, 0.0, 0.0], [0.0, 11.719, 0.0], [0.0, 0.0, 11.719]], "sites_fractional": [["O", 0.5598, 0.9933, 0.5337], ["O", 0.6813, 0.1936, 0.5467], ["O", 0.1559, 0.082, 0.5157], ["O", 0.5069, 0.6246, 0.9639], ["Ti", 0.6968, 0.0459, 0.4849], ["Ti", 0.8175, 0.9764, 0.2196], ["Al", 0.1974, 0.3508, 0.7267], ["Ti", 0.8043, 0.2872, 0.6226], ["O", 0.2148, 0.3624, 0.5778], ["O", 0.0318, 0.2379, 0.3988], ["O", 0.5163, 0.7579, 0.6353], ["Ti", 0.9354, 0.8368, 0.4484], ["O", 0.7159, 0.0119, 0.3393], ["O", 0.8631, 0.6143, 0.121], ["O", 0.9787, 0.2295, 0.8676], ["Ti", 0.8213, 0.9768, 0.732], ["Al", 0.3126, 0.5496, 0.2813], ["O", 0.304, 0.5602, 0.66], ["O", 0.6948, 0.9609, 0.8403], ["Al", 0.3129, 0.181, 0.0672], ["O", 0.9371, 0.9544, 0.3575], ["Ti", 0.4074, 0.9279, 0.001], ["O", 0.3383, 0.896, 0.5129], ["Ti", 0.6015, 0.5397, 0.8882], ["O", 0.2563, 0.5135, 0.4238], ["O", 0.4485, 0.3405, 0.595], ["Ti", 0.062, 0.8902, 0.2428], ["O", 0.4814, 0.5519, 0.5137], ["O", 0.2233, 0.2723, 0.9836], ["O", 0.1489, 0.2093, 0.7065], ["O", 0.8727, 0.3636, 0.264], ["O", 0.2378, 0.2543, 0.3994], ["O", 0.9758, 0.0173, 0.7462], ["Ti", 0.1276, 0.6224, 0.4072], ["O", 0.9368, 0.8664, 0.1508], ["O", 0.9244, 0.6431, 0.8963], ["O", 0.2698, 0.6993, 0.3433], ["O", 0.2844, 0.1974, 0.2099], ["O", 0.7843, 0.1369, 0.7748], ["Ti", 0.0566, 0.8681, 0.7306], ["Ti", 0.1245, 0.2353, 0.5231], ["Ti", 0.0476, 0.2958, 0.0061], ["O", 0.4775, 0.2037, 0.4089], ["Ti", 0.8606, 0.4628, 0.3802], ["O", 0.9483, 0.2251, 0.617], ["O", 0.7975, 0.9709, 0.5771], ["O", 0.6734, 0.2277, 0.9407], ["O", 0.313, 0.0412, 0.0335], ["Ti", 0.5056, 0.7159, 0.0972], ["O", 0.8003, 0.7723, 0.3882], ["Ti", 0.5931, 0.3209, 0.0414], ["Ti", 0.1259, 0.1862, 0.2807], ["Ti", 0.4976, 0.1939, 0.5628], ["O", 0.8712, 0.1163, 0.1966], ["O", 0.629, 0.6779, 0.181], ["O", 0.3836, 0.642, 0.1729], ["O", 0.0545, 0.4402, 0.0193], ["Ti", 0.4862, 0.8517, 0.5172], ["Al", 0.0137, 0.1625, 0.7398], ["O", 0.7882, 0.3538, 0.7602], ["Ti", 0.2641, 0.008, 0.5936], ["Ti", 0.9297, 0.7138, 0.0303], ["O", 0.1801, 0.833, 0.1659], ["Al", 0.8233, 0.2569, 0.8739], ["O", 0.7891, 0.7862, 0.9694], ["O", 0.1911, 0.9413, 0.7143], ["O", 0.6952, 0.6272, 0.5273], ["Ti", 0.3444, 0.38, 0.9526], ["O", 0.8657, 0.8275, 0.7511], ["O", 0.8666, 0.299, 0.0202], ["O", 0.314, 0.8273, 0.9325], ["Ti", 0.5698, 0.6102, 0.6196], ["Al", 0.6878, 0.8937, 0.9788], ["O", 0.4355, 0.2764, 0.0596], ["O", 0.0572, 0.2406, 0.1494], ["Al", 0.1581, 0.5912, 0.6939], ["O", 0.0511, 0.771, 0.3606], ["O", 0.2799, 0.5036, 0.9998], ["O", 0.1191, 0.4681, 0.7658], ["O", 0.5517, 0.8372, 0.9963], ["Ti", 0.6155, 0.1125, 0.8424], ["Al", 0.4831, 0.3546, 0.7483], ["Ti", 0.6796, 0.6833, 0.3841], ["Al", 0.151, 0.5376, 0.0774], ["Al", 0.3036, 0.7703, 0.2178], ["Ti", 0.8267, 0.259, 0.1648], ["O", 0.1116, 0.6315, 0.5544], ["O", 0.6649, 0.4738, 0.0422], ["O", 0.668, 0.2752, 0.1664], ["O", 0.1758, 0.5345, 0.2209], ["Al", 0.8116, 0.7165, 0.8354], ["O", 0.3778, 0.1111, 0.6148], ["O", 0.547, 0.2123, 0.7391], ["Ti", 0.3679, 0.2752, 0.3207], ["O", 0.7235, 0.9684, 0.1016], ["O", 0.6908, 0.6371, 0.8037], ["O", 0.5518, 0.7761, 0.3983], ["O", 0.0138, 0.8474, 0.5843], ["O", 0.0578, 0.8674, 0.9077], ["Al", 0.728, 0.5644, 0.1552], ["O", 0.5119, 0.3928, 0.9049], ["O", 0.1401, 0.72, 0.7736], ["O", 0.3958, 0.4188, 0.2816], ["O", 0.7363, 0.5428, 0.3083], ["Ti", 0.3412, 0.4725, 0.5463], ["O", 0.1, 0.6722, 0.0304], ["O", 0.8177, 0.3967, 0.5151], ["Ti", 0.1669, 0.7699, 0.9239], ["O", 0.507, 0.0457, 0.9214], ["O", 0.5483, 0.4945, 0.7332], ["O", 0.9868, 0.543, 0.3863], ["O", 0.1183, 0.0374, 0.2638], ["O", 0.3345, 0.3524, 0.7953], ["O", 0.4138, 0.8504, 0.1496]]}, "structure_after_r2scan": {"lattice_angstrom": [[11.455, -0.107, -0.234], [-0.107, 11.78, -0.108], [-0.234, -0.108, 11.832]], "sites_fractional": [["O", 0.5548, 0.9813, 0.5287], ["O", 0.6743, 0.1864, 0.546], ["O", 0.1458, 0.0743, 0.514], ["O", 0.5031, 0.6193, 0.9564], ["Ti", 0.6916, 0.0379, 0.483], ["Ti", 0.8144, 0.978, 0.2232], ["Al", 0.1903, 0.3583, 0.7188], ["Ti", 0.7987, 0.2877, 0.614], ["O", 0.2119, 0.3657, 0.5727], ["O", 0.0305, 0.2431, 0.3953], ["O", 0.5204, 0.7585, 0.6424], ["Ti", 0.9422, 0.838, 0.4493], ["O", 0.7096, 0.0023, 0.3384], ["O", 0.8671, 0.6161, 0.1288], ["O", 0.9787, 0.2348, 0.857], ["Ti", 0.817, 0.9736, 0.7337], ["Al", 0.3165, 0.5514, 0.2845], ["O", 0.307, 0.563, 0.6626], ["O", 0.6904, 0.9558, 0.8396], ["Al", 0.3122, 0.1849, 0.0683], ["O", 0.9385, 0.9549, 0.3594], ["Ti", 0.4088, 0.9292, 0.0095], ["O", 0.3298, 0.8833, 0.5151], ["Ti", 0.6023, 0.5362, 0.8894], ["O", 0.2559, 0.5175, 0.4257], ["O", 0.4461, 0.3388, 0.5938], ["Ti", 0.0647, 0.8965, 0.248], ["O", 0.4893, 0.5527, 0.5233], ["O", 0.22, 0.2703, 0.9805], ["O", 0.1449, 0.215, 0.6971], ["O", 0.8739, 0.3767, 0.2554], ["O", 0.2431, 0.2459, 0.4024], ["O", 0.9755, 0.0187, 0.7495], ["Ti", 0.1318, 0.629, 0.408], ["O", 0.937, 0.8663, 0.1529], ["O", 0.9267, 0.6455, 0.9041], ["O", 0.2799, 0.6981, 0.3438], ["O", 0.2773, 0.2175, 0.2048], ["O", 0.7789, 0.1298, 0.7749], ["Ti", 0.0599, 0.8736, 0.7356], ["Ti", 0.1289, 0.2307, 0.5186], ["Ti", 0.0447, 0.2985, 0.9989], ["O", 0.4809, 0.202, 0.4057], ["Ti", 0.8599, 0.4644, 0.3786], ["O", 0.9359, 0.216, 0.6106], ["O", 0.7936, 0.9678, 0.5783], ["O", 0.6708, 0.2244, 0.9334], ["O", 0.3178, 0.0431, 0.0479], ["Ti", 0.5029, 0.714, 0.0894], ["O", 0.8029, 0.7673, 0.3984], ["Ti", 0.5995, 0.3174, 0.0395], ["Ti", 0.1219, 0.1957, 0.2766], ["Ti", 0.4948, 0.1944, 0.5607], ["O", 0.8718, 0.1182, 0.2119], ["O", 0.6317, 0.6798, 0.1662], ["O", 0.3829, 0.6419, 0.1711], ["O", 0.0531, 0.4424, 0.0095], ["Ti", 0.4806, 0.8389, 0.519], ["Al", 0.0102, 0.1629, 0.7325], ["O", 0.782, 0.3488, 0.753], ["Ti", 0.2582, 0.9998, 0.5897], ["Ti", 0.9306, 0.7158, 0.0398], ["O", 0.1863, 0.8406, 0.1808], ["Al", 0.8191, 0.2542, 0.8654], ["O", 0.7903, 0.7867, 0.9704], ["O", 0.1971, 0.9489, 0.7205], ["O", 0.7071, 0.6278, 0.5455], ["Ti", 0.3444, 0.3784, 0.949], ["O", 0.867, 0.8261, 0.7533], ["O", 0.8666, 0.293, 0.0114], ["O", 0.3127, 0.823, 0.9428], ["Ti", 0.5799, 0.6136, 0.6357], ["Al", 0.6876, 0.8929, 0.9769], ["O", 0.4377, 0.2788, 0.0581], ["O", 0.042, 0.2496, 0.1465], ["Al", 0.1587, 0.597, 0.6896], ["O", 0.0589, 0.7772, 0.3633], ["O", 0.2813, 0.5011, 0.9964], ["O", 0.1116, 0.4747, 0.7531], ["O", 0.549, 0.8359, 0.9931], ["Ti", 0.6091, 0.1065, 0.8388], ["Al", 0.48, 0.3506, 0.748], ["Ti", 0.6798, 0.6754, 0.4037], ["Al", 0.1546, 0.5374, 0.0756], ["Al", 0.3125, 0.7711, 0.2216], ["Ti", 0.8466, 0.2587, 0.1609], ["O", 0.1167, 0.6436, 0.5525], ["O", 0.6678, 0.4725, 0.0442], ["O", 0.6819, 0.2687, 0.1581], ["O", 0.1791, 0.5259, 0.2176], ["Al", 0.814, 0.7179, 0.8376], ["O", 0.373, 0.1071, 0.6029], ["O", 0.5397, 0.2084, 0.7366], ["Ti", 0.3712, 0.2798, 0.3235], ["O", 0.724, 0.9728, 0.098], ["O", 0.689, 0.6361, 0.8004], ["O", 0.5486, 0.7637, 0.4023], ["O", 0.0178, 0.853, 0.5878], ["O", 0.0629, 0.8698, 0.9091], ["Al", 0.7287, 0.5657, 0.159], ["O", 0.514, 0.3883, 0.9028], ["O", 0.1385, 0.723, 0.7719], ["O", 0.4039, 0.4245, 0.2968], ["O", 0.7298, 0.5456, 0.3118], ["Ti", 0.3443, 0.4771, 0.5484], ["O", 0.1056, 0.6751, 0.0397], ["O", 0.8157, 0.3942, 0.5068], ["Ti", 0.1639, 0.7641, 0.9247], ["O", 0.502, 0.0436, 0.9205], ["O", 0.545, 0.4909, 0.7367], ["O", 0.987, 0.5493, 0.3866], ["O", 0.1169, 0.0483, 0.2601], ["O", 0.3294, 0.3535, 0.7925], ["O", 0.4229, 0.8506, 0.1537]]}, "run_times": ["r²SCAN and HSE06 on the channel's crystal in our DFT code (8 atoms): 26 s on 16 vCPUs (Intel Xeon).", "melt and quench of the insulator on the channel with PET-MAD, 10 runs (218 atoms): 627 to 1,210 s each on 16 vCPUs (AMD EPYC, Intel Xeon).", "r²SCAN relaxation of the stack in our DFT code, 10 runs (218 atoms): 109 to 394 s each on 16 vCPUs (AMD EPYC, Intel Xeon).", "melt, quench and vibrations of the glass with PET-MAD, on its energy's gradient, 6 runs (114 atoms): 4,438 to 4,756 s each on 4 vCPUs (AMD EPYC).", "r²SCAN relaxation of the glass in our DFT code, 6 runs (114 atoms): 216 to 550 s each on 16 vCPUs (AMD EPYC, Intel Xeon).", "levels of the glass in our DFT code, once with HSE06 and twice with dielectric-dependent PBE0, 6 runs (114 atoms): 362 to 529 s each on 16 vCPUs (AMD EPYC, Intel Xeon)."]}